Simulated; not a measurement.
{"formula": "In2CrSnBr6", "space_group": "P-1", "property": "electric field gradients and quadrupole couplings", "method": {"name": "r²SCAN+U+rVV10 (U = 1 eV on Cr)", "program": "dft", "known_error": "In our tests on 74 crystals, none a known magnet or with a U, 83 quadrupole couplings lay typically 10% from the measured ones, but small ones can be far off, and in four salts with nearly degenerate d orbitals Fe's Mössbauer splittings were mostly 1.6 to 3 times too large."}, "notes": ["The gradients are for atoms at rest. Vzz is the tensor's principal value of largest size. A coupling is the size of eQVzz/h, for the isotope's tabulated quadrupole moment Q (Stone, IAEA, INDC(NDS)-0833, 2021). A site's number counts its element's sites in the structure's order.", "Spin–orbit coupling is left out, which can move the gradients at and beside In and Sn. In our tests it moved some heavy elements' by next to nothing, and Bi's in Bi₂Se₃ by over half.", "The gradients are those of the magnetic state, whose order, uneven filling of the orbitals or slight distortion can give a site a gradient or an asymmetry that the structure's symmetry forbids. Where it makes a site's atoms differ, the largest is given. An NQR line leaves out the hyperfine field of that order, which would split it.", "The remaining notes are on the crystal's structure and ground state.", "In our tests on five chlorides and bromides, the gap in r²SCAN with a U was up to 1.5 eV too narrow.", "r²SCAN+U+rVV10 can choose the wrong magnetic order, or give one to a crystal that really has none.", "With a U, an order of the d orbitals can distort a crystal far more than it really does."], "caution": "Some of these results are doubtful; see the notes after them.", "values": {"sites": {"In1": {"Vzz_1e21_V_per_m2": -2.53, "asymmetry": 0.44, "isotope": "115In", "quadrupole_coupling_size_MHz": 47.2, "highest_NQR_line_MHz": 7.74}, "In2": {"Vzz_1e21_V_per_m2": -4.27, "asymmetry": 0.71, "isotope": "115In", "quadrupole_coupling_size_MHz": 79.6, "highest_NQR_line_MHz": 12.7}, "Cr1": {"Vzz_1e21_V_per_m2": -3.36, "asymmetry": 0.16, "isotope": "53Cr", "quadrupole_coupling_size_MHz": 12.2, "highest_NQR_line_MHz": 6.12}, "Cr2": {"Vzz_1e21_V_per_m2": 1.33, "asymmetry": 0.56, "isotope": "53Cr", "quadrupole_coupling_size_MHz": 4.82, "highest_NQR_line_MHz": 2.53}, "Sn": {"Vzz_1e21_V_per_m2": -9.81, "asymmetry": 0.81}, "Br1": {"Vzz_1e21_V_per_m2": 21.9, "asymmetry": 0.19, "Vzz_axis": "towards a neighbouring Sn", "isotope": "79Br", "quadrupole_coupling_size_MHz": 163, "highest_NQR_line_MHz": 82.1}, "Br2": {"Vzz_1e21_V_per_m2": -12.9, "asymmetry": 1.0, "isotope": "79Br", "quadrupole_coupling_size_MHz": 96.5, "highest_NQR_line_MHz": 55.7}, "Br3": {"Vzz_1e21_V_per_m2": 20.9, "asymmetry": 0.33, "Vzz_axis": "at 17° to its shortest bond (to Cr)", "isotope": "79Br", "quadrupole_coupling_size_MHz": 156, "highest_NQR_line_MHz": 79.5}, "Br4": {"Vzz_1e21_V_per_m2": 23.5, "asymmetry": 0.31, "Vzz_axis": "towards a neighbouring Sn", "isotope": "79Br", "quadrupole_coupling_size_MHz": 176, "highest_NQR_line_MHz": 89.2}, "Br5": {"Vzz_1e21_V_per_m2": 14.4, "asymmetry": 0.56, "Vzz_axis": "towards a neighbouring Cr", "isotope": "79Br", "quadrupole_coupling_size_MHz": 107, "highest_NQR_line_MHz": 56.3}, "Br6": {"Vzz_1e21_V_per_m2": 21.1, "asymmetry": 0.15, "Vzz_axis": "towards a neighbouring Cr", "isotope": "79Br", "quadrupole_coupling_size_MHz": 157, "highest_NQR_line_MHz": 78.9}}}, "structure": {"cell": {"a": 7.195, "b": 7.682, "c": 12.603, "alpha": 98.8, "beta": 95.37, "gamma": 113.04}, "sites": [["In", "2i", 0.0964, 0.2817, 0.4113], ["In", "2i", 0.3735, 0.7812, 0.142], ["Cr", "1a", 0, 0, 0], ["Cr", "1f", 0.5, 0, 0.5], ["Sn", "2i", 0.3323, 0.5229, 0.7836], ["Br", "2i", 0.0663, 0.6539, 0.3223], ["Br", "2i", 0.2128, 0.0931, 0.1853], ["Br", "2i", 0.213, 0.3355, 0.9676], ["Br", "2i", 0.2574, 0.8225, 0.8876], ["Br", "2i", 0.2963, 0.1232, 0.6162], ["Br", "2i", 0.394, 0.6966, 0.579]], "relaxed_in": "r²SCAN+U+rVV10 (U = 1 eV on Cr)", "starting_structure": "a calculated one from the Alexandria database"}, "ground_state": {"method": "r²SCAN+U+rVV10", "program": "dft", "energy_above_hull_meV_per_atom": 52, "magnetic_order": "ferrimagnetic", "kind_of_order_is_decided_in_this_method": false}, "notes_on_the_results": {"notes": ["By Löwdin's projections, Br1's p orbital along the axis of Vzz holds 1.65 electrons, and the two across it 1.85 each on average; Br4's p orbital along the axis of Vzz holds 1.65 electrons, and the two across it 1.86 each on average; Br6's p orbital along the axis of Vzz holds 1.69 electrons, and the two across it 1.86 each on average. These counts move charge from anions to cations, so they compare only between sites with like neighbours, and to about 0.03 electron. In our tests such counts followed large changes of a gradient, but not always those of about 10%.", "Where the asymmetry is near 1, Vzz's sign and axis say little.", "The remaining notes are on the crystal's structure and ground state.", "The crystal's relaxation began in space group R-3 with 10 atoms in the primitive cell, and didn't keep that symmetry.", "The magnetic order is undecided, since a start with parallel spins from this structure ends lower. Its opposed Cr moments are equal, as in an antiferromagnet, and it counts as ferrimagnetic only because no symmetry relates their sites.", "Against the structure on which the magnetic orders were first compared, the lowest one's relaxation strains the crystal by up to 10.6% and shifts atoms by up to 1.16 Å.", "Relaxed from the crystal's structure, a start with parallel spins ends as low or lower, so the magnetic order is in doubt.", "The electrons with a U may settle in several states, and this is the lowest that a search found in this cell."]}, "run_times": {"this_property": ["r²SCAN+U+rVV10 single point with electric field gradients (20 atoms, 80 k-points, spin-polarised): 99 s on 16 vCPUs (Intel Xeon).", "r²SCAN+U+rVV10 single point (20 atoms, 80 k-points, spin-polarised): 2.2 min on 16 vCPUs (Intel Xeon).", "Together these used 61 vCPU-minutes."]}}